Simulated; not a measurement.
{"formula": "Cu2Au7Ga2", "space_group": "C2/m", "property": "plasma frequency and Fermi velocity", "method": {"name": "r²SCAN", "program": "The DFT code and BoltzTraP2 26.3.1", "known_error": "In our tests on 28 metals, its plasma frequencies missed the measured ones by 13% in the median and were mostly too high, most of all in the magnets Fe and FeSn, at 1.7 and 2.6 times the measured."}, "notes": ["BoltzTraP2 interpolated the bands from 2414 irreducible k-points. The sums over the Fermi surface are at 300 K, without spin–orbit coupling. The plasma frequency is Drude's, unscreened. All electrons are taken to have one mean free path λ, which isn't calculated. Correlations that make electrons heavier are left out."], "structure": {"cell": {"a": 7.801, "b": 8.527, "c": 5.862, "beta": 109.18}, "sites": [["Cu", "4g", 0, 0.2449, 0], ["Au", "2c", 0, 0, 0.5], ["Au", "4i", 0.3941, 0, 0.719], ["Au", "8j", 0.1733, 0.2852, 0.6872], ["Ga", "4i", 0.1811, 0, 0.9899]], "relaxed_in": "r²SCAN", "starting_structure": "a calculated one from the Alexandria database"}, "values": {"plasma_frequency_eV": 5.98, "rms_fermi_velocity_1e5_m_per_s": 8.58, "resistivity_times_mean_free_path_1e-16_ohm_m2": 12.4, "lowest_plasma_frequency_eV": 5.68, "highest_plasma_frequency_eV": 6.21, "resistivity_times_mean_free_path_along_best_axis_1e-16_ohm_m2": 11.8, "resistivity_times_mean_free_path_along_worst_axis_1e-16_ohm_m2": 13.0}, "ground_state": {"method": "r²SCAN", "program": "dft", "energy_above_hull_meV_per_atom": 85, "magnetic_order": "none"}, "notes_on_the_results": {"notes": ["The plasma frequency is 6.21 eV along b, 6.05 at 3° from the normal to the ab plane and 5.68 at 3° from a, with a root mean square of 5.98. On their own k-mesh, these sums have 0.31 states per eV and atom at the Fermi level.", "The resistivity times λ is 11.8 × 10⁻¹⁶ Ω m² along b, 12.5 at 5° from the normal to the ab plane and 13.0 at 5° from a, with a harmonic mean of 12.4."]}, "run_times": {"this_property": ["r²SCAN single point with band energies, 10 runs (11 atoms, 294 k-points): from 12 s (bands at 463 k-points) to 49 s (bands at 805 k-points) on 16 vCPUs, summing to 4.7 min.", "BoltzTraP2, band interpolation and Boltzmann transport, 4 runs (11 atoms, 5 bands): from 10 s (125 irreducible k-points) to 35 s (2,414 irreducible k-points) on 4 vCPUs (Intel Xeon), summing to 71 s.", "Together these used 80 vCPU-minutes."]}}